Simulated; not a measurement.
{"material": "amorphous P₁₂Se₈₈", "nominal_atomic_percent": {"P": 12.0, "Se": 88.0}, "how_its_cells_were_made": "A learned potential (a NEP) cooled 6 melts of about 100 atoms (starting temperature 1200 K) at 0.7 K/ps, under 0.3 GPa, and another, PET-MAD, annealed them. VASP, in r²SCAN+rVV10 without spin, then relaxed each glass's atoms and volume at 0 K. The melts were cooled under a load, which was chosen to bring six trial glasses near their measured densities. So fast a quench leaves more disorder than a real glass has, and the composition may really crystallise or unmix.", "cell": "Number 2 of 6. One cell's values scatter about the glass's.", "atoms_in_the_cell": {"P": 12, "Se": 88}, "structure": {"method": "A learned potential's quench, last relaxed in r²SCAN+rVV10 by our DFT code.", "cubic_cell_side_angstrom": 14.499, "positions_angstrom": {"P": [[1.0, 11.13, 2.85], [0.36, 3.93, 14.5], [0.17, 5.27, 8.5], [7.29, 9.31, 8.37], [9.23, 1.98, 9.21], [8.0, 3.57, 12.02], [11.99, 0.42, 10.2], [7.13, 9.46, 11.75], [8.69, 12.04, 2.85], [4.94, 5.48, 3.3], [1.85, 7.85, 12.3], [5.36, 12.45, 11.84]], "Se": [[3.65, 6.7, 11.5], [4.75, 1.99, 5.8], [2.32, 4.56, 8.66], [2.64, 11.05, 1.32], [13.63, 7.8, 10.75], [3.48, 3.47, 12.42], [12.4, 6.36, 4.45], [10.81, 2.48, 3.05], [13.93, 12.52, 2.42], [2.18, 9.62, 8.82], [13.51, 3.25, 5.69], [7.55, 11.71, 11.86], [10.51, 6.38, 1.13], [10.48, 4.81, 7.04], [13.39, 5.62, 13.92], [4.82, 5.69, 5.62], [10.91, 13.98, 0.93], [13.65, 3.29, 8.06], [7.97, 11.47, 8.53], [12.9, 10.77, 7.74], [0.0, 7.33, 0.7], [5.96, 7.35, 14.37], [5.25, 13.48, 0.82], [5.47, 9.39, 13.36], [8.14, 1.46, 11.17], [8.27, 1.62, 0.44], [8.73, 4.15, 5.53], [0.61, 9.01, 3.08], [1.39, 5.42, 3.0], [10.47, 0.14, 13.25], [6.51, 4.71, 10.74], [6.81, 3.16, 13.94], [13.88, 14.13, 9.08], [8.67, 7.72, 8.65], [9.7, 4.78, 12.18], [0.38, 1.91, 11.72], [5.51, 1.83, 3.51], [6.55, 13.09, 5.46], [14.18, 1.09, 5.11], [9.85, 3.34, 1.14], [2.54, 1.35, 12.51], [11.08, 10.2, 10.75], [13.02, 10.06, 5.57], [3.29, 3.96, 2.99], [10.21, 14.43, 8.87], [11.87, 2.46, 10.76], [5.06, 13.79, 10.0], [1.69, 1.04, 3.93], [8.49, 6.57, 2.42], [12.41, 1.01, 2.04], [4.4, 12.4, 8.23], [12.1, 13.46, 11.9], [13.01, 13.13, 7.2], [2.47, 10.06, 12.18], [10.68, 6.92, 6.09], [1.68, 11.99, 4.84], [9.86, 10.09, 3.1], [4.85, 3.13, 10.46], [3.32, 0.18, 5.41], [10.58, 9.92, 5.32], [14.23, 6.9, 7.26], [13.99, 5.51, 10.72], [6.36, 9.2, 6.26], [9.65, 13.61, 3.92], [12.31, 9.44, 14.11], [7.4, 1.52, 7.86], [5.61, 14.32, 13.14], [3.37, 6.6, 9.16], [11.25, 7.94, 10.25], [8.6, 12.3, 6.35], [10.38, 10.23, 13.03], [7.35, 8.37, 1.57], [11.97, 7.6, 2.53], [2.3, 7.19, 14.42], [13.87, 11.19, 13.99], [8.45, 11.97, 0.71], [6.5, 11.69, 3.6], [6.59, 3.86, 3.04], [6.81, 6.9, 5.84], [13.73, 2.08, 13.82], [14.39, 3.79, 2.26], [2.91, 13.41, 1.04], [5.66, 9.29, 9.97], [2.11, 11.92, 8.61], [3.39, 10.51, 5.46], [0.35, 11.01, 11.83], [8.6, 1.85, 5.84], [2.08, 8.88, 6.51]]}}, "density": {"method": "The volume that VASP's r²SCAN+rVV10 gave after the learned potential's quench.", "known_error": "It was about 4% under the measured density in 32 chalcogenide glasses and films.", "g_per_cm3": 3.99}, "thermal_conductivity": {"method": "Calculated by the harmonic theory of Allen and Feldman, in r²SCAN+rVV10 without spin, by our plane-wave PAW DFT code. That relaxed the cell's atoms again at its volume, to 0.003 eV/Å, and found its force constants by perturbation theory, at 300 eV and Γ. They were interpolated to 4×4×4 wavevectors. The long-ranged forces of the Born charges are left out in this cell, where the filled and empty levels at that k-point, which may be a defect's, lie within 0.5 eV, and the levels there are smeared by 0.05 eV. A mode's diffusivity sums its couplings to the others by the heat flux, and we gave that sum's delta function a Gaussian's standard deviation of 0.36 meV, which is four spacings of the lower half of the modes. The modes have Bose–Einstein statistics, and the structure is frozen at every temperature. Anharmonicity, the long free paths of sound waves, any electrons' heat and a film's interfaces are left out.", "known_error": "It usually reads low, and it failed its check on changes. For about 35 chalcogenide glasses and films at room temperature, it gave a median of about 0.75 of the measured value, and 0.6 to 1.15 for eight in ten. Most bulk selenides read about 0.7, as did Ge₂Sb₂Te₅, the best-measured film, while one laboratory's films and two Te-rich glasses mostly read high. It followed the changes among bulk Ge–Ga–Se glasses, but among like tellurides it did worse than assuming none. Other temperatures are unchecked, and many such glasses soften or crystallise below 600 K.", "at_300_k_w_per_m_k": 0.123, "along_x_y_and_z_at_300_k_w_per_m_k": [0.121, 0.109, 0.138], "by_temperature_w_per_m_k": {"100 K": 0.115, "150 K": 0.12, "200 K": 0.121, "250 K": 0.122, "300 K": 0.123, "400 K": 0.123, "500 K": 0.124, "600 K": 0.124}}, "run_times": ["r²SCAN+rVV10 relaxation, perturbation theory and Allen–Feldman sums in our DFT code (100 atoms): 929 s on 16 vCPUs (AMD EPYC)."]}